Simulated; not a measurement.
{"formula": "GeSe2", "space_group": "I-42d", "property": "a dopant's or impurity's charge states, levels and formation energy", "of": {"defect": "interstitial C"}, "series": ["Guests between the atoms in GeSe2 (I-42d)", "C between the atoms in different crystals"], "results": {"r²SCAN+rVV10": {"method": {"name": "r²SCAN+rVV10 supercell at one k-point, searched from several starting structures in PBEsol, with more supplied afterwards, corrected for its size, and set against HSE06's band edges, with the energies of the states that are stable or nearly so from a larger supercell of 96 atoms", "program": "VASP 6.6.1 for the supercells and the alignment of the band edges, and our DFT code for the host's permittivities, gap in HSE06 and competing phases, with our own scripts for the search, the relaxations and the size correction", "known_error": "As it's run here, against 10 measured levels of interstitials (all in Si or Ge), this method was 0.08 eV off on average, or 7% of the gap (18% at worst), where guessing mid-gap is 27% off. Any that it didn't find in the gap (2) count as at its edge. That passed our mark. The tests of the method as it's run here weren't blind: the calculation, and our rules for which values count, were refined after results on those cases had been seen, though nothing was fitted to them. Formation energies were checked only for 8 interstitial 3d metals in Si, and were 0.43 eV (16%) from measured ones on average, and mostly too low.", "formation_energies": "They are VASP's, all lowered by 0.01 eV, which is our DFT code's difference from it on single points at a charge of 0, each with its own elements. That is because VASP's PAW files here are lighter."}, "values": {"host_band_gap_in_HSE06_eV": 2.38, "stable_charges": [2, 1, 0, -1, -2], "transition_levels": [{"charges": "+2/+1", "above_valence_band_eV": 0.24, "below_conduction_band_eV": 2.14}, {"charges": "+1/0", "above_valence_band_eV": 0.44, "below_conduction_band_eV": 1.94}, {"charges": "0/-1", "above_valence_band_eV": 1.85, "below_conduction_band_eV": 0.52}, {"charges": "-1/-2", "above_valence_band_eV": 2.1, "below_conduction_band_eV": 0.28}], "formation_energy_with_fermi_level_at_valence_band_top_eV": {"+2": 2.3, "+1": 2.53, "0": 2.97, "-1": 4.82, "-2": 6.92}, "formation_energy_with_fermi_level_in_mid_gap_eV": 2.97, "growth_for_these_energies": {"favours_the_defect": "most", "chemical_potentials_from_elements_at_0_K_eV": {"C": 0.0}, "in_equilibrium_with": ["elemental C"]}, "unpaired_electrons": {"+2": 0, "+1": 1, "0": 0, "-1": 1, "-2": 0}, "capture_of_a_carrier": {"charge_before": -1, "captures": "hole", "zero_phonon_line_eV": 1.85, "relaxation_energy_eV": 0.27, "mean_phonon_energy_meV": 55, "huang_rhys_factor": null, "classical_barrier_to_nonradiative_capture_eV": 2.27, "emission_peak_if_radiative_eV": 1.58, "emission_width_at_300_K_eV": 0.33}}, "bader_charges": {"method": "Bader's partition of r²SCAN+rVV10's density in our DFT code, on VASP's structures and spins, in units of e. They are usually much smaller than formal charges.", "by_the_cell's_charge": {"+2": {"guest": -0.8, "nearest_neighbours": [{"element": "Ge", "count": 1, "mean_charge": 1.12, "in_the_perfect_crystal": 1.01}, {"element": "Se", "count": 2, "mean_charge": 0.21, "in_the_perfect_crystal": -0.5}]}, "+1": {"guest": -1.03, "nearest_neighbours": [{"element": "Ge", "count": 2, "mean_charge": 1.16, "in_the_perfect_crystal": 1.01}, {"element": "Se", "count": 1, "mean_charge": 0.47, "in_the_perfect_crystal": -0.5}]}, "0": {"guest": -1.04, "nearest_neighbours": [{"element": "Ge", "count": 2, "mean_charge": 1.14, "in_the_perfect_crystal": 1.01}, {"element": "Se", "count": 1, "mean_charge": 0.3, "in_the_perfect_crystal": -0.5}]}, "−1": {"guest": -1.13, "nearest_neighbours": [{"element": "Ge", "count": 2, "mean_charge": 1.16, "in_the_perfect_crystal": 1.01}, {"element": "Se", "count": 1, "mean_charge": 0.06, "in_the_perfect_crystal": -0.5}]}, "−2": {"guest": -1.17, "nearest_neighbours": [{"element": "Ge", "count": 2, "mean_charge": 1.15, "in_the_perfect_crystal": 1.01}, {"element": "Se", "count": 1, "mean_charge": 0.12, "in_the_perfect_crystal": -0.5}]}}}, "second_code": {"method": "Our DFT code repeated the stable states in r²SCAN+rVV10 as single points on VASP's structures and spins, with its own PAW files and its own energies of the elements. It then searched each for a lower electronic state, with the spin free and the atoms held. The structures, the band edges, any change in a larger supercell and any hydrogen-like estimate are taken from the first calculation, so those aren't checked.", "levels_above_valence_band": {"(+2/+1)": {"VASP_eV": 0.24, "dft_eV": 0.23, "difference_as_percent_of_the_gap": -0.3}, "(+1/0)": {"VASP_eV": 0.44, "dft_eV": 0.43, "difference_as_percent_of_the_gap": -0.3}, "(0/−1)": {"VASP_eV": 1.85, "dft_eV": 1.84, "difference_as_percent_of_the_gap": -0.4}, "(−1/−2)": {"VASP_eV": 2.1, "dft_eV": 2.08, "difference_as_percent_of_the_gap": -0.6}}, "formation_energy_from_the_elements_in_mid_gap": {"VASP_eV": 2.98, "dft_eV": 2.97, "difference_as_percent": -0.3}, "search_by_charge": {"+2": "It found no state more than 0.05 eV lower.", "+1": "It found no state more than 0.05 eV lower.", "0": "It found no state more than 0.05 eV lower.", "−1": "It found no state more than 0.05 eV lower.", "−2": "It found no state more than 0.05 eV lower."}}, "g0w0": {"method": "Our DFT code ran G₀W₀ from r²SCAN, without spin–orbit coupling, on the host's own cell, with a k-mesh of 4×4×4, and on the defect's closed shells, with the supercell's 48 sites and one k-point. A closed shell's quasiparticle gives the level with the atoms held, and our own code corrects that for the cell's size, taking its charge as a point. VASP's energy of the relaxation that follows is added where an electron leaves, and subtracted where one arrives. A level that takes several electrons at once is the mean of its steps. These levels weren't converged in the cell's size or checked against measurements, and a d or f level can depend strongly on the functional from which G₀W₀ starts.", "host's_gap_eV": 2.7, "levels": {"(+1/0)": {"r²SCAN+rVV10's_level_as_percent_of_HSE06's_gap": 19, "G₀W₀'s_level_above_its_valence_band_eV": 0.55, "as_percent_of_its_gap": 20, "steps": [{"from_charge": 0, "to_charge": 1, "G₀W₀'s_level_with_the_atoms_held_eV": 0.41, "r²SCAN+rVV10's_relaxation_energy_eV": 0.15, "change_in_a_larger_supercell_eV": -0.01}]}, "(0/−1)": {"r²SCAN+rVV10's_level_as_percent_of_HSE06's_gap": 78, "G₀W₀'s_level_above_its_valence_band_eV": 2.11, "as_percent_of_its_gap": 78, "steps": [{"from_charge": 0, "to_charge": -1, "G₀W₀'s_level_with_the_atoms_held_eV": 2.33, "r²SCAN+rVV10's_relaxation_energy_eV": 0.28, "change_in_a_larger_supercell_eV": 0.06}]}, "(−1/−2)": {"r²SCAN+rVV10's_level_as_percent_of_HSE06's_gap": 88, "G₀W₀'s_level_above_its_valence_band_eV": 2.37, "as_percent_of_its_gap": 88, "steps": [{"from_charge": -2, "to_charge": -1, "G₀W₀'s_level_with_the_atoms_held_eV": 1.59, "r²SCAN+rVV10's_relaxation_energy_eV": 0.53, "change_in_a_larger_supercell_eV": 0.24}]}}}}, "HSE06": {"method": {"name": "HSE06 supercell at one k-point, with the atoms relaxed from where r²SCAN+rVV10 left them after a search in PBEsol, and also from where the other hybrid did, and from the structures that were supplied afterwards, and corrected for its size, with r²SCAN+rVV10's changes of energy in a larger supercell of 96 atoms", "program": "Our DFT code, after the semilocal runs in VASP 6.6.1, with our own scripts for the search, the relaxations and the size correction", "known_error": "As it's run here, against 9 measured levels of interstitials (all in Si or Ge), this method was 0.13 eV off on average, or 12% of the gap (28% at worst), where guessing mid-gap is 26% off. Any that it didn't find in the gap (2) count as at its edge. That missed our pass mark, since it lacked over a fifth of the levels. It gave no value for 1 more. The tests of the method as it's run here weren't blind: the calculation, and our rules for which values count, were refined after results on those cases had been seen, though nothing was fitted to them."}, "values": {"host_band_gap_eV": 2.45, "stable_charges": [2, 0, -1, -2], "further_charges_may_be_stable": true, "transition_levels": [{"charges": "+2/0", "above_valence_band_eV": 0.39, "below_conduction_band_eV": 2.06}, {"charges": "0/-1", "above_valence_band_eV": 1.96, "below_conduction_band_eV": 0.49}, {"charges": "-1/-2", "above_valence_band_eV": 2.19, "below_conduction_band_eV": 0.26}], "capture_of_a_carrier": {"charge_before": -1, "captures": "hole", "zero_phonon_line_eV": 1.96, "relaxation_energy_eV": 0.3, "mean_phonon_energy_meV": 61, "huang_rhys_factor": null, "classical_barrier_to_nonradiative_capture_eV": 2.3, "emission_peak_if_radiative_eV": 1.66, "emission_width_at_300_K_eV": 0.35}}}, "DD-RSH-CAM": {"method": {"name": "DD-RSH-CAM supercell at one k-point, with the atoms relaxed from where r²SCAN+rVV10 left them after a search in PBEsol, and also from where the other hybrid did, and from the structures that were supplied afterwards, and corrected for its size, with r²SCAN+rVV10's changes of energy in a larger supercell of 96 atoms", "program": "Our DFT code, after the semilocal runs in VASP 6.6.1, with our own scripts for the search, the relaxations and the size correction", "known_error": "As it's run here, against 9 measured levels of interstitials (all in Si or Ge), this method was 0.23 eV off on average, or 20% of the gap (54% at worst), and mostly too high, where guessing mid-gap is 26% off. Any that it didn't find in the gap (2) count as at its edge. That missed our pass mark, since it lacked over a fifth of the levels. It gave no value for 1 more. The tests of the method as it's run here weren't blind: the calculation, and our rules for which values count, were refined after results on those cases had been seen, though nothing was fitted to them."}, "values": {"host_band_gap_eV": 2.85, "stable_charges": [2, 0, -1, -2], "further_charges_may_be_stable": true, "transition_levels": [{"charges": "+2/0", "above_valence_band_eV": 0.59, "below_conduction_band_eV": 2.26}, {"charges": "0/-1", "above_valence_band_eV": 2.17, "below_conduction_band_eV": 0.68}, {"charges": "-1/-2", "above_valence_band_eV": 2.47, "below_conduction_band_eV": 0.38}], "capture_of_a_carrier": {"charge_before": -1, "captures": "hole", "zero_phonon_line_eV": 2.17, "relaxation_energy_eV": 0.31, "mean_phonon_energy_meV": 65, "huang_rhys_factor": null, "classical_barrier_to_nonradiative_capture_eV": 2.77, "emission_peak_if_radiative_eV": 1.86, "emission_width_at_300_K_eV": 0.36}}}}, "agreement": "The functionals r²SCAN+rVV10, HSE06 and DD-RSH-CAM agree that this defect can turn positive (a donor level) or negative (an acceptor level), but not on its charges: in r²SCAN+rVV10 it is stable at a charge of +2, +1, 0, −1 and −2; in HSE06 and DD-RSH-CAM at +2, 0, −1 and −2. A level counts here however deep it is, and needn't dope the crystal. Further charges may be stable in HSE06 and DD-RSH-CAM. Of the levels that can be compared, (+2/0) differs most: HSE06 and DD-RSH-CAM put it 16% and 21% of the way up their gaps, and differ by 5% of the gap. These results aren't independent: they share the structures that were supplied, the hybrids otherwise start from r²SCAN+rVV10's structures and spins, or from each other's, and try no other charge, and r²SCAN+rVV10 takes HSE06's band edges.", "formation_energy_from_the_elements_in_mid_gap": {"about": "The guest comes from its element at 0 K, and any atom that it replaces returns to its own, so no compound limits their chemical potentials. The Fermi level is in the middle of HSE06's gap, and each method has its own lowest charge there. The elements have r²SCAN's structures and magnetic orders in each method, but for weak moments and moves worth under 0.05 eV, and any change that r²SCAN found in a larger supercell is added in each, unless the notes on HSE06 say otherwise. Unless it's noted otherwise, the r²SCAN and rev-vdW-DF2 values are VASP's, shifted by our DFT code's difference from it on single points in r²SCAN. The HSE06 value comes from the same code and supercells as its levels, with no dispersion forces. The rev-vdW-DF2 value comes from single points in VASP on r²SCAN's structures and spins, at each charge within 0.5 eV of the lowest in r²SCAN. HSE06's and rev-vdW-DF2's formation energies haven't been checked against measurements.", "r²SCAN+rVV10": {"program": "VASP, shifted towards our DFT code", "charge": 0, "energy_eV": 2.97}, "HSE06": {"program": "our DFT code", "charge": 0, "energy_eV": 3.18, "by_charge_with_fermi_level_at_valence_band_top_eV": {"+2": 2.4, "0": 3.18, "−1": 5.14, "−2": 7.33}}, "rev-vdW-DF2": {"program": "VASP, shifted towards our DFT code", "charge": 0, "energy_eV": 2.76}, "agreement": {"on_the_sign": "they agree", "spread_eV": 0.42, "spread_as_percent_of_the_mean_size": 14}}, "explaining_quantities": {"about": "These are for the first supercell, and the charges that came out stable, except those whose energy is only an estimate. Each functional relaxes from the last one's structure, and stops once it's predicted to gain under 8 meV more (16 in r²SCAN, after its first step), so distances may be a few hundredths of an Å off its own minimum, or still the last one's. One k-point can split bonds that should be equal, by as much as 6% for a soft centre in a narrow gap, and so a splitting of that size doesn't show a real distortion. A guest's move off its site may be false too. Orbitals are Kohn–Sham ones at the supercell's one k-point, which misses the band edges, and count from that functional's own valence-band top with no correction for the cell's charge, so they aren't transition levels. The nearest atoms needn't all be bonded.", "host_band_edges_on_r²SCAN+rVV10's_structure_with_the_mean_potentials_aligned": {"r²SCAN+rVV10": {"valence_band_top_eV": 0.0, "conduction_band_bottom_eV": 1.8}, "HSE06": {"valence_band_top_eV": -0.28, "conduction_band_bottom_eV": 2.09}}, "host_static_permittivity_in_r²SCAN_principal_values": [9.4, 9.4, 10.5], "r²SCAN+rVV10": {"moments_and_shares": "within VASP's atomic spheres", "by_charge": {"+2": {"nearest_atoms_Å": {"Se": [1.82, 1.85, 3.23], "Ge": [2.01]}, "largest_move_of_a_host_atom_Å": 1.36, "the_cell's_moment_μB": 0, "highest_filled_orbital": {"eV": -0.08, "percent_on_the_guest": 0}, "lowest_empty_orbital": {"eV": 1.01, "percent_on_the_guest": 5}}, "+1": {"nearest_atoms_Å": {"Se": [1.76, 3.38], "Ge": [1.99, 1.99]}, "largest_move_of_a_host_atom_Å": 1.22, "the_cell's_moment_μB": 1, "moment_on_the_guest_μB": 0.01, "highest_filled_orbital": {"eV": -0.06, "percent_on_the_guest": 3}, "lowest_empty_orbital": {"eV": 0.34, "percent_on_the_guest": 3}}, "0": {"nearest_atoms_Å": {"Se": [1.76, 3.35], "Ge": [1.97, 1.98]}, "largest_move_of_a_host_atom_Å": 1.18, "the_cell's_moment_μB": 0, "highest_filled_orbital": {"eV": 0.33, "percent_on_the_guest": 2}, "lowest_empty_orbital": {"eV": 1.49, "percent_on_the_guest": 19}}, "-1": {"nearest_atoms_Å": {"Se": [1.8, 3.36], "Ge": [1.92, 1.93]}, "largest_move_of_a_host_atom_Å": 1.18, "the_cell's_moment_μB": 1, "moment_on_the_guest_μB": 0.16, "highest_filled_orbital": {"eV": 1.31, "percent_on_the_guest": 20}, "lowest_empty_orbital": {"eV": 1.97, "percent_on_the_guest": 7}}, "-2": {"nearest_atoms_Å": {"Se": [1.81, 3.4], "Ge": [1.92, 1.93]}, "largest_move_of_a_host_atom_Å": 1.22, "the_cell's_moment_μB": 0, "highest_filled_orbital": {"eV": 0.75, "percent_on_the_guest": 13}, "lowest_empty_orbital": {"eV": 1.96, "percent_on_the_guest": 0}}}}, "HSE06": {"moments_and_shares": "Hirshfeld's and Voronoi's, in our DFT code", "by_charge": {"+2": {"nearest_atoms_Å": {"Se": [1.79, 1.84, 3.22], "Ge": [1.98]}, "largest_move_of_a_host_atom_Å": 1.29, "the_cell's_moment_μB": 0, "highest_filled_orbital": {"eV": -0.07, "percent_on_the_guest": 0}, "lowest_empty_orbital": {"eV": 1.83, "percent_on_the_guest": 33}}, "0": {"nearest_atoms_Å": {"Se": [1.74, 3.34], "Ge": [1.97, 1.97]}, "largest_move_of_a_host_atom_Å": 1.15, "the_cell's_moment_μB": 0, "highest_filled_orbital": {"eV": 0.33, "percent_on_the_guest": 5}, "lowest_empty_orbital": {"eV": 2.1, "percent_on_the_guest": 24}}, "-1": {"nearest_atoms_Å": {"Se": [1.8, 3.37], "Ge": [1.9, 1.91]}, "largest_move_of_a_host_atom_Å": 1.19, "the_cell's_moment_μB": 1, "moment_on_the_guest_μB": 0.25, "highest_filled_orbital": {"eV": 1.42, "percent_on_the_guest": 26}, "lowest_empty_orbital": {"eV": 2.65, "percent_on_the_guest": 9}}, "-2": {"nearest_atoms_Å": {"Se": [1.81, 3.41], "Ge": [1.9, 1.91]}, "largest_move_of_a_host_atom_Å": 1.25, "the_cell's_moment_μB": 0, "highest_filled_orbital": {"eV": 0.82, "percent_on_the_guest": 18}, "lowest_empty_orbital": {"eV": 2.61, "percent_on_the_guest": 1}}}}, "DD-RSH-CAM": {"moments_and_shares": "Hirshfeld's and Voronoi's, in our DFT code", "by_charge": {"+2": {"nearest_atoms_Å": {"Se": [1.79, 1.84, 3.22], "Ge": [1.98]}, "largest_move_of_a_host_atom_Å": 1.29, "the_cell's_moment_μB": 0, "highest_filled_orbital": {"eV": -0.07, "percent_on_the_guest": 0}, "lowest_empty_orbital": {"eV": 2.22, "percent_on_the_guest": 33}}, "0": {"nearest_atoms_Å": {"Se": [1.74, 3.34], "Ge": [1.97, 1.97]}, "largest_move_of_a_host_atom_Å": 1.14, "the_cell's_moment_μB": 0, "highest_filled_orbital": {"eV": 0.39, "percent_on_the_guest": 5}, "lowest_empty_orbital": {"eV": 2.49, "percent_on_the_guest": 24}}, "-1": {"nearest_atoms_Å": {"Se": [1.8, 3.36], "Ge": [1.9, 1.9]}, "largest_move_of_a_host_atom_Å": 1.17, "the_cell's_moment_μB": 1, "moment_on_the_guest_μB": 0.26, "highest_filled_orbital": {"eV": 1.45, "percent_on_the_guest": 26}, "lowest_empty_orbital": {"eV": 3.07, "percent_on_the_guest": 9}}, "-2": {"nearest_atoms_Å": {"Se": [1.81, 3.4], "Ge": [1.89, 1.91]}, "largest_move_of_a_host_atom_Å": 1.24, "the_cell's_moment_μB": 0, "highest_filled_orbital": {"eV": 0.89, "percent_on_the_guest": 18}, "lowest_empty_orbital": {"eV": 3.03, "percent_on_the_guest": 1}}}}}, "structure": {"host": {"relaxed_in": "r²SCAN+rVV10", "relaxed_by": "our DFT code", "cell": {"a": 5.793, "c": 9.642}, "sites": [["Ge", "4a", 0, 0, 0], ["Se", "8d", 0.2477, 0.25, 0.125]], "starting_structure": "a calculated one from the Materials Project"}, "defect_in_r²SCAN+rVV10": {"supercell_vectors_Å": [[-11.586, 0.0, 0.0], [0.0, -11.586, 0.0], [-5.793, -5.793, 9.642]], "the_16_nearest_atoms_from_the_guest_by_charge_Å": {"+2": [["Se", 1.0, 1.46, 0.43], ["Se", 0.42, -1.38, -1.15], ["Ge", -1.94, -0.1, 0.5], ["Se", -2.69, 1.19, -1.36], ["Ge", -0.61, 2.71, 1.87], ["Ge", 2.01, -0.4, -2.81], ["Se", -2.01, 0.97, 2.78], ["Se", -2.71, -2.26, 0.67], ["Se", 0.38, -1.92, 3.13], ["Se", 3.35, -1.83, 0.84], ["Ge", -1.06, -3.42, 1.99], ["Se", 3.56, 1.02, -1.76], ["Se", 0.48, 0.93, -4.0], ["Se", 0.41, 3.97, -1.82], ["Se", -2.24, 3.96, 0.74], ["Se", 0.47, -4.69, 0.68]], "+1": [["Se", 1.75, 0.04, -0.03], ["Ge", -0.94, 1.35, 1.12], ["Ge", -0.92, -1.35, -1.14], ["Se", -2.39, -0.03, 2.39], ["Se", -2.36, 0.03, -2.43], ["Se", 0.59, 2.78, 2.27], ["Se", 0.61, -2.78, -2.29], ["Se", -2.35, 2.85, -0.06], ["Se", -2.34, -2.86, 0.0], ["Se", 0.52, -2.9, 2.4], ["Se", 0.53, 2.9, -2.43], ["Se", 3.53, -0.02, 2.51], ["Ge", 1.97, 1.43, 3.63], ["Se", 3.57, 0.02, -2.57], ["Ge", 2.0, -1.43, -3.66], ["Se", 3.46, 2.9, 0.03]], "0": [["Se", 1.75, 0.06, -0.04], ["Ge", -0.94, 1.37, 1.08], ["Ge", -0.91, -1.39, -1.08], ["Se", -2.37, -0.03, 2.37], ["Se", -2.33, 0.0, -2.41], ["Se", 0.56, 2.78, 2.29], ["Se", 0.61, -2.79, -2.29], ["Se", -2.35, 2.92, -0.04], ["Se", -2.36, -2.97, -0.02], ["Se", 0.56, -2.91, 2.37], ["Se", 0.58, 2.89, -2.42], ["Ge", 2.01, 1.43, 3.59], ["Se", 3.58, -0.03, 2.53], ["Ge", 2.03, -1.45, -3.62], ["Se", 3.64, 0.0, -2.62], ["Se", 3.53, 2.89, -0.02]], "-1": [["Se", 1.8, 0.05, -0.05], ["Ge", -0.89, 1.29, 1.12], ["Ge", -0.87, -1.33, -1.08], ["Se", -2.33, 0.0, -2.42], ["Se", -2.35, -0.06, 2.43], ["Se", 0.6, 2.71, 2.35], ["Se", 0.64, -2.75, -2.3], ["Se", -2.31, 2.91, 0.07], ["Se", 0.65, 2.85, -2.35], ["Se", 0.64, -2.91, 2.32], ["Se", -2.33, -2.98, -0.08], ["Ge", 2.09, 1.39, 3.61], ["Ge", 2.1, -1.45, -3.61], ["Ge", -0.84, 4.27, -1.17], ["Se", 3.54, 2.79, -0.03], ["Ge", -0.86, -4.34, 1.15]], "-2": [["Se", 1.72, -0.18, 0.54], ["Ge", -0.84, -1.33, -1.1], ["Ge", -0.99, 1.15, 1.2], ["Se", -2.39, -0.09, -2.42], ["Se", -2.46, -0.24, 2.48], ["Se", 0.64, 2.7, -2.18], ["Se", 0.47, 2.51, 2.54], ["Se", 0.62, -2.86, -2.22], ["Se", -2.39, 2.81, 0.21], ["Se", -2.3, -2.99, -0.07], ["Se", 3.22, 2.14, 0.06], ["Se", 0.65, -3.03, 2.37], ["Ge", -0.9, 4.12, -1.06], ["Ge", 2.01, 1.13, 3.7], ["Ge", 2.06, -1.57, -3.57], ["Se", 3.69, -0.18, -2.61]]}}}, "notes": {"on all the methods": ["Charges from +4 to −2 were calculated, in a supercell of 48 atoms whose images lie 11.6 Å apart. There, at one mean-value k-point, away from Γ, VASP relaxed 112 defect structures with PBEsol, and then, with r²SCAN+rVV10, the best at each charge that the defect held. A relaxation stops, often at its first step in the second functional, once it is predicted to gain under 4 meV more in the first or 8 meV in the second (16 after its first step), and that gain is counted. One that runs out of steps may have up to 50 meV left. The size correction (after Kumagai and Oba) uses a static permittivity of 9.4 to 10.5 by axis. Of the structures in PBEsol, 60 began from random places, at charges of +2, +1, 0, −1 and −2. Where PBEsol left other forms near the best there, the lowest few were relaxed in r²SCAN+rVV10 too. Last, four in PBEsol began from the best structure of a nearby charge. That stage, with its finds carried to nearby charges, lowered the first supercell's own state by 0.07 eV at −2. Since the first supercell's size can decide between close structures, three more of them, at a charge of −2, were relaxed in r²SCAN+rVV10 in a larger one too. No clearly lower state came of that. After all that, one more structure was supplied, since other runs of ours suggested a lower state or a further stable charge. At +2 there was one from an earlier pass of this study, which only a hybrid had reached. That one was relaxed in r²SCAN+rVV10 in the first supercell and, if it was sound there, in the larger one, which decides. At +2 it gave no clearly lower state that is counted in r²SCAN+rVV10.", "But for what was supplied, only its likeliest places and some random ones were calculated, so a lower one may have been missed.", "A guest that takes a host atom's site, and leaves that atom between the others, can count as this defect too, but the search often misses such forms. The values aren't compared with those of the two as separate defects, which may cost less.", "Only the nearest neighbours are listed, so longer bonds may be left out.", "Every value leaves out spin–orbit coupling, which in r²SCAN+rVV10 narrows the host's gap by 0.06 eV (4%).", "The host was relaxed with its symmetry kept. On a coarser k-mesh that both codes took, VASP's gap with the supercell's PAW files differs from our DFT code's in HSE06 by +0.000 eV (+0.0%), and in DD-RSH-CAM by −0.019 eV (−0.7%).", "DD-RSH-CAM's share of exact exchange comes from the electronic permittivity in r²SCAN, and wasn't made self-consistent. Fitted to the screening in the random-phase approximation on r²SCAN's bands, its inverse range is 1.19 Å⁻¹.", "The search can still miss a lower structure. In 91 settled defects of a random sample, twelve further random starting structures at each charge that they held lowered the least energy at some Fermi level by over 0.1 eV in 11, in r²SCAN's first supercell. The median of those falls was 0.4 eV (17% of the gap), and the largest 1.9 eV. Counting unstable charges too, 27 of 424 states fell by over 0.1 eV. This record's values include no such further random structures.", "At a charge of −2, the search's last stage replaced its earlier state, for a gain of under 0.5 eV. That earlier state could still be the lower in a larger supercell or a hybrid.", "To scale any error here, 0.1 eV is 4.2% of this crystal's gap in HSE06. The tests and other runs of ours that the methods' notes cite mostly used earlier builds of the programs."], "on r²SCAN+rVV10": ["Aligned by the mean electrostatic potential, HSE06's valence-band top lies 0.28 eV below r²SCAN+rVV10's, and its conduction-band bottom 0.29 eV above r²SCAN+rVV10's, whose gap is 1.80 eV with the supercell's settings. Unless it is said below, a deep level stays put while those edges move, so its depth changes by that edge's shift.", "With r²SCAN+rVV10, VASP also relaxed the states that are stable or nearly so in a larger supercell, of 96 atoms whose images lie 15.1 Å apart, and corrected them likewise. That changed their energies by −0.21 eV at +2, 0.00 eV at +1, −0.01 eV at 0, +0.05 eV at −1 and +0.29 eV at −2. The results include those changes, while the structures and the relaxation that follows a capture are the first cell's. Any other charge takes the change of the nearest one that was repeated. Counting from the valence-band top, the first cell alone gave (+2/+1) at 0.02 eV; (+1/0) at 0.46 eV; (0/−1) at 1.79 eV; (−1/−2) at 1.85 eV. A still larger cell might move (+2/+1) and (−1/−2) by up to as much again, either way.", "At a charge of +2, it has 2 Se at 1.82 to 1.85 Å and 1 Ge at 2.01 Å, and one Ge atom has moved 1.4 Å away from it. At a charge of +1, with one unpaired electron and 40% of the atoms' spin on one Se, it has 1 Se at 1.76 Å and 2 Ge at 1.99 Å, and one Se atom has moved 1.2 Å away from it. At a charge of 0, it has 1 Se at 1.76 Å and 2 Ge at 1.98 Å, and one Se atom has moved 1.2 Å away from it. At a charge of −1, with one unpaired electron and 70% of the atoms' spin on one Se and one C, it has 1 Se at 1.80 Å and 2 Ge at 1.93 Å, and one Se atom has moved 1.2 Å away from it. At a charge of −2, it has 1 Se at 1.81 Å and 2 Ge at 1.93 Å, and one Se atom has moved 1.2 Å away from it, and two Se have formed a bond of 2.80 Å.", "At a charge of −1 the defect can capture a hole from the valence-band top, which frees 1.85 eV. The atoms then move, by 3.8 amu^½ Å in mass-weighted distance, and give 0.27 eV to phonons, so the emission peaks at 1.58 eV. Of that relaxation, 0.07 eV is the correction for the cell's size, mostly for the ions' polarisation beyond it. The motion and its forces are only those within the cell. By the forces that set off that motion, the phonons' mean energy is 55 meV. That makes the band 0.29 eV wide at half its height in the cold, and 0.33 eV at 300 K. The two states' parabolas cross 2.3 eV up, which is the classical barrier to capture without light. Any error in HSE06's gap passes into these energies. Stiff modes rule the phonons' mean energy, and far softer ones the atoms' motion, so that Huang–Rhys factor can't be trusted. In our tests of an earlier version of this method in GaN, emission peaks were 0.15 to 0.9 eV too low, or 4 to 26% of its gap.", "At a charge of +4 at least one starting structure didn't settle, or moved atoms too far out for this cell, and is left out. That near the valence-band top, and at so high a charge, (+2/+1) may not lie in the gap at all, given the error of the correction for the cell's size. That near the conduction-band bottom, and at so high a charge, (−1/−2) may not lie in the gap at all, given the error of the correction for the cell's size.", "With the Fermi level at the valence-band top, the formation energy is 3.54 eV at a charge of +4. By these runs that charge is never stable, and in a larger cell the defect may not keep it.", "The level (+2/+1) lies inside r²SCAN's own valence band, and would leave the gap if it moved with that edge to HSE06's. The level (−1/−2) lies inside r²SCAN's own conduction band, and would leave the gap if it moved with that edge to HSE06's. The charge +1 is stable by only 0.10 eV, which is within this method's error, so it may not be stable at all.", "The chemical potentials rest on energies at 0 K in r²SCAN+rVV10, by our DFT code, of the elements, the host and any competing phases, each relaxed within its symmetry and searched for lower magnetic states in small cells. Those phases were picked from lists of known and predicted crystals by earlier calculations and learned potentials' estimates, so one may have been missed. Unmeasured cells that seem to be only the host with a little of the guest weren't counted."], "on HSE06": ["Our DFT code then relaxed the perfect cell and eight of the defect's structures in HSE06, on the same lattice but without dispersion forces. The perfect cell's atoms moved by up to 0.03 Å, which gained 0.05 eV, and the defect's structures were given the same moves beforehand. The valence-band top and the gap of 2.44 eV are HSE06's by our DFT code for the crystal's own cell, whose atoms were relaxed likewise, but on a k-mesh and with its symmetry kept. That widened the gap by 0.07 eV.", "At each structure's end our DFT code searched for a lower electronic state, with the net spin free. The atoms were held in that search, so it can miss a state that is lower only once they have moved. For the states that count it found none more than 0.03 eV lower.", "At a charge of +2 the defect was also relaxed from the structure and spin that it has in DD-RSH-CAM, which gave the state that counts, whose gain on relaxing is from there. Last, this hybrid relaxed the defect straight from each supplied structure. At +2 that gave no clearly lower state that is counted.", "With r²SCAN+rVV10, VASP also relaxed the states that are stable or nearly so in a larger supercell, of 96 atoms whose images lie 15.1 Å apart, and corrected them likewise. That changed their energies by −0.21 eV at +2, 0.00 eV at +1, −0.01 eV at 0, +0.05 eV at −1 and +0.29 eV at −2. HSE06 wasn't run in that cell, and its energies at those charges are given the same changes. A still larger cell might move a level by up to as much again, either way. Any other charge takes the change of the nearest one that was repeated. But the hybrid's state takes −0.09 eV at +2 instead, which is r²SCAN+rVV10's change for another of its structures or spins.", "As the Fermi level rises through the gap, the defect's charge goes from +2 to 0, then −1, then −2. (+2/0) lies 0.39 eV above the valence-band top and 2.06 eV below the conduction-band bottom. It takes more than one electron at once, but there the charge +1 lies 0.02 eV higher, so near that a negative U isn't shown. (0/−1) lies 1.96 eV above the valence-band top and 0.49 eV below the conduction-band bottom. (−1/−2) lies 2.19 eV above the valence-band top and 0.26 eV below the conduction-band bottom.", "Counting from the valence-band top, the study from r²SCAN+rVV10's energies, in HSE06's gap of 2.38 eV on r²SCAN's structure, has (+2/+1) at 0.24 eV; (+1/0) at 0.44 eV; (0/−1) at 1.85 eV; (−1/−2) at 2.09 eV.", "At a charge of +2, it has 2 Se at 1.79 to 1.84 Å and 1 Ge at 1.98 Å, and one Ge atom has moved 1.3 Å away from it. At a charge of 0, it has 1 Se at 1.74 Å and 2 Ge at 1.97 Å, and one Se atom has moved 1.2 Å away from it. At a charge of −1, with one unpaired electron and 68% of the atoms' spin on one Se and one C, it has 1 Se at 1.80 Å and 2 Ge at 1.90 Å, and one Se atom has moved 1.2 Å away from it. At a charge of −2, it has 1 Se at 1.81 Å and 2 Ge at 1.90 Å, and one Se atom has moved 1.2 Å away from it, and two Se have formed a bond of 2.70 Å.", "The defect's own relaxation in HSE06 gained 0.05 eV at +4, 0.01 eV at +2, 0.02 eV at +1, 0.02 eV at 0, 0.04 eV at −1 and 0.06 eV at −2.", "At a charge of −1 the defect can capture a hole from the valence-band top, which frees 1.96 eV. The atoms then move, by 3.6 amu^½ Å in mass-weighted distance, and give 0.30 eV to phonons, so the emission peaks at 1.66 eV. Of that relaxation, 0.07 eV is the correction for the cell's size, mostly for the ions' polarisation beyond it. The motion and its forces are only those within the cell. By the forces that set off that motion, the phonons' mean energy is 61 meV. That makes the band 0.32 eV wide at half its height in the cold, and 0.35 eV at 300 K. The two states' parabolas cross 2.3 eV up, which is the classical barrier to capture without light. Any error in HSE06's gap passes into these energies. Stiff modes rule the phonons' mean energy, and far softer ones the atoms' motion, so that Huang–Rhys factor can't be trusted. This hybrid's light, as it's calculated here, wasn't checked against measurement.", "At a charge of +4 at least one starting structure didn't settle, or moved atoms too far out for this cell, and is left out. That near the conduction-band bottom, and at so high a charge, (−1/−2) may not lie in the gap at all, given the error of the correction for the cell's size.", "The charge −1 is stable by only 0.11 eV, which is within this method's error, so it may not be stable at all. HSE06 often makes so wide a gap too narrow, by a few tenths of an eV or, in the widest, by over 2 eV, so levels may lie further from one edge or both than is given, and one just inside the true gap may be missed.", "The search can miss holes that are trapped on separate anions, and the hybrid was given a further start for them only where its notes say so, on one choice of atoms. So a state with several holes may lie lower than any here, by some tenths of an eV or more, which would move or add levels on the valence band's side."], "on DD-RSH-CAM": ["Our DFT code then relaxed the perfect cell and eight of the defect's structures in DD-RSH-CAM, on the same lattice but without dispersion forces. The perfect cell's atoms moved by up to 0.02 Å, which gained 0.07 eV, and the defect's structures were given the same moves beforehand. The valence-band top and the gap of 2.85 eV are DD-RSH-CAM's by our DFT code for the crystal's own cell, whose atoms were relaxed likewise, but on a k-mesh and with its symmetry kept. That widened the gap by 0.09 eV. DD-RSH-CAM's share of exact exchange falls from 100% at short range to 14% at long range, which is the inverse of the crystal's electronic permittivity, and is half way between at 0.4 Å.", "At each structure's end our DFT code searched for a lower electronic state, with the net spin free. The atoms were held in that search, so it can miss a state that is lower only once they have moved. For the states that count it found none more than 0.03 eV lower.", "At a charge of +2 the defect was also relaxed from the structure and spin that it has in HSE06, which gave no clearly lower state that it holds tightly. Last, this hybrid relaxed the defect straight from each supplied structure. At +2 that gave no clearly lower state that is counted.", "With r²SCAN+rVV10, VASP also relaxed the states that are stable or nearly so in a larger supercell, of 96 atoms whose images lie 15.1 Å apart, and corrected them likewise. That changed their energies by −0.21 eV at +2, 0.00 eV at +1, −0.01 eV at 0, +0.05 eV at −1 and +0.29 eV at −2. DD-RSH-CAM wasn't run in that cell, and its energies at those charges are given the same changes. A still larger cell might move a level by up to as much again, either way. Any other charge takes the change of the nearest one that was repeated. But the hybrid's state takes −0.09 eV at +2 instead, which is r²SCAN+rVV10's change for another of its structures or spins.", "As the Fermi level rises through the gap, the defect's charge goes from +2 to 0, then −1, then −2. (+2/0) lies 0.59 eV above the valence-band top and 2.26 eV below the conduction-band bottom. It takes more than one electron at once, but there the charge +1 lies 0.02 eV higher, so near that a negative U isn't shown. (0/−1) lies 2.17 eV above the valence-band top and 0.68 eV below the conduction-band bottom. (−1/−2) lies 2.47 eV above the valence-band top and 0.38 eV below the conduction-band bottom.", "Counting from the valence-band top, the study from r²SCAN+rVV10's energies, in HSE06's gap of 2.4 eV, has (+2/+1) at 0.24 eV; (+1/0) at 0.44 eV; (0/−1) at 1.85 eV; (−1/−2) at 2.09 eV. That puts (+2/+1) 2.14 eV, (+1/0) 1.93 eV, (0/−1) 0.53 eV and (−1/−2) 0.28 eV below HSE06's conduction-band bottom.", "At a charge of +2, it has 2 Se at 1.79 to 1.84 Å and 1 Ge at 1.98 Å, and one Ge atom has moved 1.3 Å away from it. At a charge of 0, it has 1 Se at 1.74 Å and 2 Ge at 1.97 Å, and one Se atom has moved 1.1 Å away from it. At a charge of −1, with one unpaired electron and 70% of the atoms' spin on one Se and one C, it has 1 Se at 1.80 Å and 2 Ge at 1.90 Å, and one Se atom has moved 1.2 Å away from it. At a charge of −2, it has 1 Se at 1.81 Å and 2 Ge at 1.90 Å, and one Se atom has moved 1.2 Å away from it, and two Se have formed a bond of 2.69 Å.", "The defect's own relaxation in DD-RSH-CAM gained 0.06 eV at +4, 0.13 eV at +2, 0.01 eV at +1, 0.02 eV at 0, 0.04 eV at −1 and 0.05 eV at −2.", "At a charge of −1 the defect can capture a hole from the valence-band top, which frees 2.17 eV. The atoms then move, by 3.6 amu^½ Å in mass-weighted distance, and give 0.31 eV to phonons, so the emission peaks at 1.86 eV. Of that relaxation, 0.07 eV is the correction for the cell's size, mostly for the ions' polarisation beyond it. The motion and its forces are only those within the cell. By the forces that set off that motion, the phonons' mean energy is 65 meV. That makes the band 0.34 eV wide at half its height in the cold, and 0.36 eV at 300 K. The two states' parabolas cross 2.8 eV up, which is the classical barrier to capture without light. Any error in DD-RSH-CAM's gap passes into these energies. Stiff modes rule the phonons' mean energy, and far softer ones the atoms' motion, so that Huang–Rhys factor can't be trusted. This hybrid's light, as it's calculated here, wasn't checked against measurement.", "At a charge of +4 at least one starting structure didn't settle, or moved atoms too far out for this cell, and is left out.", "The search can miss holes that are trapped on separate anions, and the hybrid was given a further start for them only where its notes say so, on one choice of atoms. So a state with several holes may lie lower than any here, by some tenths of an eV or more, which would move or add levels on the valence band's side."]}, "run_times": ["HSE06 single point, with a search for lower states, in our DFT code, 2 runs (48 to 49 atoms): 100 to 320 s each on 8 vCPUs (AMD EPYC).", "HSE06 relaxation, with a search for lower states, in our DFT code, 9 runs (48 to 49 atoms): 299 to 1,539 s each on 8 vCPUs (AMD EPYC, Intel Xeon).", "HSE06 band edges of the host in our DFT code, 2 runs (6 atoms): 18 to 33 s each on 16 vCPUs (AMD EPYC, Intel Xeon).", "HSE06 relaxation of the host's own cell in our DFT code (6 atoms): 11 s on 8 vCPUs (AMD EPYC).", "DD-RSH-CAM single point, with a search for lower states, in our DFT code, 2 runs (48 to 49 atoms): 141 to 1,596 s each on 8 vCPUs (AMD EPYC, Intel Xeon).", "DD-RSH-CAM relaxation, with a search for lower states, in our DFT code, 10 runs (48 to 49 atoms): 431 to 1,801 s each on 8 vCPUs (AMD EPYC, Intel Xeon).", "DD-RSH-CAM band edges of the host in our DFT code, 2 runs (6 atoms): 20 to 39 s each on 16 vCPUs (AMD EPYC, Intel Xeon).", "DD-RSH-CAM relaxation of the host's own cell in our DFT code (6 atoms): 17 s on 8 vCPUs (AMD EPYC).", "HSE06 single point of a reference in our DFT code (4 atoms): 16 s on 8 vCPUs (AMD EPYC).", "r²SCAN+rVV10 single point, with a search for lower states, in our DFT code, 6 runs (48 to 49 atoms): 61 to 129 s each on 8 vCPUs (AMD EPYC, Intel Xeon).", "r²SCAN+rVV10 single point of a reference in our DFT code (4 atoms): 10 s on 8 vCPUs (Intel Xeon).", "G₀W₀ of the host in our DFT code (6 atoms): 13 s on 16 vCPUs (AMD EPYC).", "G₀W₀ of a doped supercell in our DFT code, 2 runs (49 atoms): 174 to 181 s each on 16 vCPUs (Intel Xeon)."]}